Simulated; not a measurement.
{"formula": "Bi2Se3", "space_group": "R-3m", "property": "a dopant's or impurity's charge states, levels and formation energy", "of": {"defect": "Li on Bi's site"}, "series": ["Guests on Bi's site in Bi2Se3 (R-3m)", "Li on Bi's site in different crystals"], "results": {"r²SCAN+rVV10": {"method": {"name": "r²SCAN+rVV10 supercell at one k-point, searched from several starting structures in PBEsol, corrected for its size, and set against HSE06's band edges, with the energies of the states that are stable or nearly so from a larger supercell of 95 atoms at four k-points", "program": "VASP 6.6.1 for the supercells and the alignment of the band edges, and our DFT code for the host's permittivities, gap in HSE06 and competing phases, with our own scripts for the search, the relaxations and the size correction", "known_error": "As it's run here, against 16 measured levels of s and p elements on a site (12 in Si or Ge), this method was 0.09 eV off on average, or 7% of the gap (34% at worst), where guessing mid-gap is 31% off. That passed our mark. It gave no value for 2 more. For impurities of all sorts it missed our pass mark in Ge, since it lacked over a fifth of the levels and it often mistook the change from one guest to another: 29 levels were 24% of the gap off on average, and mostly too high. The tests of the method as it's run here weren't blind: the calculation, and our rules for which values count, were refined after results on those cases had been seen, though nothing was fitted to them. Formation energies were checked only for 8 interstitial 3d metals in Si, and were 0.43 eV (16%) from measured ones on average, and mostly too low.", "formation_energies": "They are VASP's, all shifted by under 0.01 eV, which is our DFT code's difference from it on single points at a charge of −2, each with its own elements. That is because VASP's PAW files here are lighter."}, "values": {"host_band_gap_in_HSE06_eV": 0.81, "stable_charges": [0, -1, -2], "transition_levels": [{"charges": "0/-1", "rests_on": "a hydrogen-like model with r²SCAN's band mass", "above_valence_band_eV": 0.0, "below_conduction_band_eV": 0.81, "kind": "shallow acceptor"}, {"charges": "-1/-2", "rests_on": "a hydrogen-like model with r²SCAN's band mass", "above_valence_band_eV": 0.01, "below_conduction_band_eV": 0.8, "kind": "shallow acceptor"}], "formation_energy_with_fermi_level_at_valence_band_top_eV": {"0": 1.29, "-1": 1.29, "-2": 1.3}, "formation_energy_with_fermi_level_in_mid_gap_eV": 0.49, "growth_for_these_energies": {"favours_the_defect": "most", "chemical_potentials_from_elements_at_0_K_eV": {"Li": -2.21, "Bi": -1.09}, "in_equilibrium_with": ["elemental Se", "solid LiBiSe₂ (structure by analogy)"]}}, "bader_charges": {"method": "Bader's partition of r²SCAN+rVV10's density in our DFT code, on VASP's structures and spins, in units of e. They are usually much smaller than formal charges.", "by_the_cell's_charge": {"−2": {"guest": 0.9, "atom_that_it_replaces": 1.11, "nearest_neighbours": [{"element": "Se", "count": 6, "mean_charge": -0.87, "in_the_perfect_crystal": -0.78}]}}}, "second_code": {"method": "Our DFT code repeated the stable states in r²SCAN+rVV10 as single points on VASP's structures and spins, with its own PAW files and its own energies of the elements. It then searched each for a lower electronic state, with the spin free and the atoms held. The structures, the band edges, any change in a larger supercell and any hydrogen-like estimate are taken from the first calculation, so those aren't checked.", "formation_energy_from_the_elements_in_mid_gap": {"VASP_eV": -0.62, "dft_eV": -0.62, "difference_as_percent": -0.2}, "search_by_charge": {"−2": "It found no state more than 0.05 eV lower."}}}, "HSE06": {"method": {"name": "HSE06 supercell at one k-point, with the atoms relaxed from where r²SCAN+rVV10 left them after a search in PBEsol, and corrected for its size, with r²SCAN+rVV10's changes of energy in a larger supercell of 95 atoms at four k-points", "program": "Our DFT code, after the semilocal runs in VASP 6.6.1, with our own scripts for the search, the relaxations and the size correction", "known_error": "As it's run here, against 18 measured levels of s and p elements on a site (13 in Si or Ge), this method was 0.08 eV off on average, or 9% of the gap (36% at worst), and mostly too high, where guessing mid-gap is 32% off. That passed our mark. For impurities of all sorts it missed our pass mark in Ge, since it lacked over a fifth of the levels and it often mistook the change from one guest to another: 30 levels were 24% of the gap off on average, and mostly too high. The tests of the method as it's run here weren't blind: the calculation, and our rules for which values count, were refined after results on those cases had been seen, though nothing was fitted to them."}, "values": {"host_band_gap_eV": 0.84, "stable_charges": [2, -2], "further_charges_may_be_stable": true, "transition_levels": [{"charges": "+2/-2", "above_valence_band_eV": 0.05, "below_conduction_band_eV": 0.78}]}}, "DD-RSH-CAM": {"method": {"name": "DD-RSH-CAM supercell at one k-point, with the atoms relaxed from where r²SCAN+rVV10 left them after a search in PBEsol, and corrected for its size, with r²SCAN+rVV10's changes of energy in a larger supercell of 95 atoms at four k-points", "program": "Our DFT code, after the semilocal runs in VASP 6.6.1, with our own scripts for the search, the relaxations and the size correction", "known_error": "As it's run here, against 16 measured levels of s and p elements on a site (13 in Si or Ge), this method was 0.10 eV off on average, or 10% of the gap (42% at worst), and mostly too high, where guessing mid-gap is 31% off. That passed our mark. It gave no value for 2 more. For impurities of all sorts it missed our pass mark in Ge, since it lacked over a fifth of the levels and it often mistook the change from one guest to another: 30 levels were 23% of the gap off on average, and mostly too high. The tests of the method as it's run here weren't blind: the calculation, and our rules for which values count, were refined after results on those cases had been seen, though nothing was fitted to them."}, "values": {"host_band_gap_eV": 0.75, "stable_charges": [0, -1, -2], "transition_levels": [{"charges": "0/-1", "rests_on": "a hydrogen-like model with r²SCAN's band mass", "above_valence_band_eV": 0.0, "below_conduction_band_eV": 0.75, "kind": "shallow acceptor"}, {"charges": "-1/-2", "rests_on": "a hydrogen-like model with r²SCAN's band mass", "above_valence_band_eV": 0.0, "below_conduction_band_eV": 0.75, "kind": "shallow acceptor"}]}}}, "agreement": "The functionals r²SCAN+rVV10, HSE06 and DD-RSH-CAM agree that this defect can turn negative (an acceptor level), but not on whether it can also turn positive (a donor level): in r²SCAN+rVV10 and DD-RSH-CAM it is stable at a charge of 0, −1 and −2; in HSE06 at +2 and −2. A level counts here however deep it is, and needn't dope the crystal. Further charges may be stable in HSE06. Of the levels that can be compared, (−1/−2) differs most: r²SCAN+rVV10 and DD-RSH-CAM make it shallow by the same hydrogen-like model, and differ by 1% of the gap. These results aren't independent: the hybrids start from r²SCAN+rVV10's structures and spins, or from each other's, and try no other charge, and r²SCAN+rVV10 takes HSE06's band edges.", "formation_energy_from_the_elements_in_mid_gap": {"about": "The guest comes from its element at 0 K, and any atom that it replaces returns to its own, so no compound limits their chemical potentials. The Fermi level is in the middle of HSE06's gap, and each method has its own lowest charge there. The elements have r²SCAN's structures and magnetic orders in each method, but for weak moments and moves worth under 0.05 eV, and any change that r²SCAN found in a larger supercell is added in each. Unless it's noted otherwise, the r²SCAN and rev-vdW-DF2 values are VASP's, shifted by our DFT code's difference from it on single points in r²SCAN. The HSE06 value comes from the same code and supercells as its levels, with no dispersion forces. The rev-vdW-DF2 value comes from single points in VASP on r²SCAN's structures and spins, at each charge within 0.5 eV of the lowest in r²SCAN. HSE06's and rev-vdW-DF2's formation energies haven't been checked against measurements.", "r²SCAN+rVV10": {"program": "VASP, shifted towards our DFT code", "charge": -2, "energy_eV": -0.62}, "HSE06": {"program": "our DFT code", "charge": -2, "energy_eV": -0.65, "by_charge_with_fermi_level_at_valence_band_top_eV": {"+2": -0.03, "−2": 0.19}}, "rev-vdW-DF2": {"program": "VASP, shifted towards our DFT code", "charge": -2, "energy_eV": -0.4}, "agreement": {"on_the_sign": "they agree", "spread_eV": 0.25}}, "explaining_quantities": {"about": "These are for the first supercell, and the charges that came out stable, except those whose energy is only an estimate. Each functional relaxes from the last one's structure, and stops once it's predicted to gain under 8 meV more (16 in r²SCAN, after its first step), so distances may be a few hundredths of an Å off its own minimum, or still the last one's. One k-point can split bonds that should be equal, by as much as 6% for a soft centre in a narrow gap, and so a splitting of that size doesn't show a real distortion. A guest's move off its site may be false too. Orbitals are Kohn–Sham ones at the supercell's one k-point, which misses the band edges, and count from that functional's own valence-band top with no correction for the cell's charge, so they aren't transition levels. The nearest atoms needn't all be bonded.", "host_band_edges_on_r²SCAN+rVV10's_structure_with_the_mean_potentials_aligned": {"r²SCAN+rVV10": {"valence_band_top_eV": 0.0, "conduction_band_bottom_eV": 0.59}, "HSE06": {"valence_band_top_eV": -0.17, "conduction_band_bottom_eV": 0.64}}, "host_static_permittivity_in_r²SCAN_principal_values": [14.5, 81.7, 81.7], "r²SCAN+rVV10": {"moments_and_shares": "within VASP's atomic spheres", "nearest_atoms_of_the_replaced_atom_Å": {"Se": [2.84, 2.85, 2.86, 3.07, 3.07, 3.07]}, "by_charge": {"-2": {"no_atom_moved_in_this_functional": true, "nearest_atoms_Å": {"Se": [2.72, 2.73, 2.74, 3.03, 3.05, 3.1]}, "guest_off_its_site_Å": 0.03, "largest_move_of_a_host_atom_Å": 0.13, "the_cell's_moment_μB": 0, "highest_filled_orbital": {"eV": -0.3, "percent_on_the_guest": 0}, "lowest_empty_orbital": {"eV": 1.15, "percent_on_the_guest": 0}}}}, "HSE06": {"moments_and_shares": "Hirshfeld's and Voronoi's, in our DFT code", "nearest_atoms_of_the_replaced_atom_Å": {"Se": [2.84, 2.84, 2.85, 3.06, 3.06, 3.07]}, "by_charge": {"+2": {"nearest_atoms_Å": {"Se": [2.57, 2.63, 2.67, 2.96, 3.14, 3.3]}, "guest_off_its_site_Å": 0.59, "largest_move_of_a_host_atom_Å": 1.7, "the_cell's_moment_μB": 0, "highest_filled_orbital": {"eV": -0.28, "percent_on_the_guest": 0}, "lowest_empty_orbital": {"eV": 1.27, "percent_on_the_guest": 1}}, "-2": {"nearest_atoms_Å": {"Se": [2.71, 2.72, 2.72, 3.03, 3.07, 3.1]}, "guest_off_its_site_Å": 0.04, "largest_move_of_a_host_atom_Å": 0.12, "the_cell's_moment_μB": 0, "highest_filled_orbital": {"eV": -0.3, "percent_on_the_guest": 0}, "lowest_empty_orbital": {"eV": 1.43, "percent_on_the_guest": 0}}}}, "DD-RSH-CAM": {"moments_and_shares": "Hirshfeld's and Voronoi's, in our DFT code", "nearest_atoms_of_the_replaced_atom_Å": {"Se": [2.84, 2.84, 2.85, 3.07, 3.07, 3.07]}, "by_charge": {"-2": {"no_atom_moved_in_this_functional": true, "nearest_atoms_Å": {"Se": [2.71, 2.72, 2.73, 3.02, 3.05, 3.1]}, "guest_off_its_site_Å": 0.03, "largest_move_of_a_host_atom_Å": 0.13, "the_cell's_moment_μB": 0, "highest_filled_orbital": {"eV": -0.33, "percent_on_the_guest": 0}, "lowest_empty_orbital": {"eV": 1.33, "percent_on_the_guest": 0}}}}}, "structure": {"host": {"relaxed_in": "r²SCAN+rVV10", "relaxed_by": "our DFT code", "cell": {"a": 4.145, "c": 29.28}, "sites": [["Bi", "6c", 0, 0, 0.3994], ["Se", "3a", 0, 0, 0], ["Se", "6c", 0, 0, 0.2143]], "starting_structure": "a measured one from the Crystallography Open Database"}, "defect_in_r²SCAN+rVV10": {"supercell_vectors_Å": [[-10.362, 3.589, 0.0], [-4.145, -4.786, -9.76], [-6.217, -5.982, 9.76]], "the_16_nearest_atoms_from_the_guest_by_charge_Å": {"-2": [["Se", -0.01, 2.31, 1.43], ["Se", -2.0, -1.17, 1.43], ["Se", 2.02, -1.17, 1.42], ["Se", 2.03, 1.14, -1.94], ["Se", -2.06, 1.16, -1.94], ["Se", -0.02, -2.4, -1.96], ["Bi", 2.0, 3.51, -0.01], ["Bi", -2.03, 3.51, -0.01], ["Bi", -4.07, -0.05, 0.01], ["Bi", -2.06, -3.52, 0.0], ["Bi", 2.06, -3.53, -0.01], ["Bi", 4.08, -0.07, 0.0], ["Bi", -0.01, 2.36, -3.84], ["Bi", 2.06, -1.22, -3.84], ["Bi", -2.07, -1.22, -3.85], ["Se", -2.09, 1.16, 4.33]]}}}, "notes": {"on all the methods": ["Charges from +2 to −2 were calculated, in a supercell of 50 atoms whose images lie 11.0 Å apart. There, at one mean-value k-point, away from Γ, VASP relaxed 76 defect structures with PBEsol, and then, with r²SCAN+rVV10, the best at each charge that the defect held. A relaxation stops, often at its first step in the second functional, once it is predicted to gain under 4 meV more in the first or 8 meV in the second (16 after its first step), and that gain is counted. One that runs out of steps may have up to 50 meV left. The size correction (after Kumagai and Oba) uses a static permittivity of 15 to 82 by axis. Of the structures in PBEsol, 40 began from random distortions, at charges of +2, +1, 0 and −2, and 35 of these came to no usable end. Where PBEsol left other forms near the best there, the lowest few were relaxed in r²SCAN+rVV10 too. Last, three in PBEsol began from the best structure of a nearby charge. That stage found no clearly lower state that is counted. Since the first supercell's size can decide between close structures, one more of them, at a charge of −2, was relaxed in r²SCAN+rVV10 in a larger one too. No clearly lower state came of that.", "Only the nearest neighbours are listed, so longer bonds may be left out.", "Every value leaves out spin–orbit coupling, which in r²SCAN+rVV10 narrows the host's gap by 0.55 eV (91%).", "The host was relaxed with its symmetry kept. On a coarser k-mesh that both codes took, VASP's gap with the supercell's PAW files differs from our DFT code's in HSE06 by +0.001 eV (+0.1%), and in DD-RSH-CAM by +0.022 eV (+3.0%).", "DD-RSH-CAM's share of exact exchange comes from the electronic permittivity in r²SCAN, and wasn't made self-consistent. Fitted to the screening in the random-phase approximation on r²SCAN's bands, its inverse range is 1.19 Å⁻¹.", "Spin–orbit coupling closes the host's gap in r²SCAN, or nearly does, and may invert its bands, so that gap's change may understate how far the edges move.", "The search can still miss a lower structure. In 91 settled defects of a random sample, twelve further random starting structures at each charge that they held lowered the least energy at some Fermi level by over 0.1 eV in 11, in r²SCAN's first supercell. The median of those falls was 0.4 eV (17% of the gap), and the largest 1.9 eV. Counting unstable charges too, 27 of 424 states fell by over 0.1 eV. This record's values include no such further random structures.", "To scale any error here, 0.1 eV is 12% of this crystal's gap in HSE06. The tests and other runs of ours that the methods' notes cite mostly used earlier builds of the programs."], "on r²SCAN+rVV10": ["Aligned by the mean electrostatic potential, HSE06's valence-band top lies 0.17 eV below r²SCAN+rVV10's, and its conduction-band bottom 0.05 eV above r²SCAN+rVV10's, whose gap is 0.59 eV with the supercell's settings. Unless it is said below, a deep level stays put while those edges move, so its depth changes by that edge's shift.", "With r²SCAN+rVV10, VASP also relaxed the states that are stable or nearly so in a larger supercell, of 95 atoms whose images lie 14.3 Å apart, and corrected them likewise. That changed their energies by +0.57 eV at +2, +0.16 eV at +1, +0.12 eV at 0 and +0.14 eV at −2. In that cell they and the perfect crystal were last relaxed with four k-points in place of one, which by itself changed their energies by up to 0.20 eV. But at +1 the run with four can't be used, as it didn't finish, moved the far atoms too or brought one of the defect's levels into a band. So the energy there is less sure, and takes that change from the nearest charge that has its own. The results include those changes, while the structures are the first cell's. Any other charge takes the change of the nearest one that was repeated. Counting from the valence-band top, the first cell alone gave (+2/−1) at 0.01 eV; (−1/−2) shallow, under 0.01 eV from the valence-band top by a hydrogen-like model. A still larger cell might move the formation energy by up to as much again, either way.", "The level (0/−1) is shallow: no deeper state of its hole was found by a search that began in PBEsol, and a hydrogen-like model with a calculated band mass of 0.32 free-electron masses binds it by under 0.01 eV. The level (−1/−2) is shallow: no deeper state of its hole was found by a search that began in PBEsol, and a hydrogen-like model with a calculated band mass of 0.32 free-electron masses binds it by under 0.01 eV.", "At a charge of −2, it has 6 Se at 2.72 to 3.10 Å, where Bi had 6 Se at 2.85 to 3.08 Å.", "At a charge of 0 it or the atoms near it can rearrange, but the best such structure that was found misses being stable by 0.25 eV where it comes nearest: it has 6 Se at 2.67 to 3.26 Å, where Bi had 6 Se at 2.85 to 3.08 Å, and lies 0.5 Å off the site, and 2 Se atoms have moved 0.9 Å towards the defect's site, and two Se have formed a bond of 2.40 Å.", "With the Fermi level at the valence-band top, the formation energy is 1.70 eV at a charge of +2 and 1.67 eV at +1. By these runs those charges are never stable, and in a larger cell the defect may not keep them.", "With the Fermi level less than 0.16 eV below the conduction-band bottom its energy is below zero, so it would form until it had pushed the Fermi level back.", "The chemical potentials rest on energies at 0 K in r²SCAN+rVV10, by our DFT code, of the elements, the host and any competing phases, each relaxed within its symmetry and searched for lower magnetic states in small cells. Those phases were picked from lists of known and predicted crystals by earlier calculations and learned potentials' estimates, so one may have been missed. Unmeasured cells that seem to be only the host with a little of the guest weren't counted.", "The potentials depend on a compound of which our lists have no measured structure. If it isn't really so stable, the defect would usually cost less."], "on HSE06": ["Our DFT code then relaxed the perfect cell and five of the defect's structures in HSE06, on the same lattice but without dispersion forces. The perfect cell's atoms moved by up to 0.03 Å, which gained 0.04 eV, and the defect's structures were given the same moves beforehand. The valence-band top and the gap of 0.84 eV are HSE06's by our DFT code for the crystal's own cell, whose atoms were relaxed likewise, but on a k-mesh and with its symmetry kept. That widened the gap by 0.03 eV.", "At each structure's end our DFT code searched for a lower electronic state, with the net spin free. The atoms were held in that search, so it can miss a state that is lower only once they have moved. For the states that count it found none more than 0.03 eV lower.", "With r²SCAN+rVV10, VASP also relaxed the states that are stable or nearly so in a larger supercell, of 95 atoms whose images lie 14.3 Å apart, and corrected them likewise. That changed their energies by +0.57 eV at +2, +0.16 eV at +1, +0.12 eV at 0 and +0.14 eV at −2. In that cell they and the perfect crystal were last relaxed with four k-points in place of one, which by itself changed their energies by up to 0.20 eV. But at +1 the run with four can't be used, as it didn't finish, moved the far atoms too or brought one of the defect's levels into a band. So the energy there is less sure, and takes that change from the nearest charge that has its own. HSE06 wasn't run in that cell, and its energies at those charges are given the same changes. Any other charge takes the change of the nearest one that was repeated.", "As the Fermi level rises through the gap, the defect's charge goes from +2 to −2. (+2/−2) lies 0.05 eV above the valence-band top and 0.78 eV below the conduction-band bottom. It takes more than one electron at once (negative U), and there the charge +1 lies 0.18 eV higher, 0 lies 0.02 eV higher and −1 lies 0.05 eV higher by a hydrogen-like estimate.", "Counting from the valence-band top, the study from r²SCAN+rVV10's energies, in HSE06's gap of 0.81 eV on r²SCAN's structure, has (0/−1) shallow, under 0.01 eV from the valence-band top by a hydrogen-like model; (−1/−2) shallow, under 0.01 eV from the valence-band top by a hydrogen-like model.", "At a charge of −2, it has 6 Se at 2.71 to 3.10 Å, where Bi had 6 Se at 2.84 to 3.07 Å. At a charge of +2, it has 5 Se at 2.57 to 3.14 Å, where Bi had 6 Se at 2.84 to 3.07 Å (of which 1 Se is now 3.30 Å away), and lies 0.6 Å off the site, and one Se atom has moved 1.7 Å off its site, and two Se have formed a bond of 2.31 Å.", "At a charge of 0 it can rearrange, but the best such structure that was found misses being stable by 0.02 eV where it comes nearest: it has 6 Se at 2.66 to 3.27 Å, where Bi had 6 Se at 2.84 to 3.07 Å, and lies 0.5 Å off the site, and 2 Se atoms have moved 0.9 Å towards the defect's site, and two Se have formed a bond of 2.37 Å.", "In HSE06 some of the charge is in a band at a charge of −1, so that state is left out.", "The defect's own relaxation in HSE06 gained 0.06 eV at +2, 0.05 eV at +1, 0.03 eV at 0 and 0.01 eV at −2.", "The following capture's numbers are only for information, and aren't settled, since one of its two states isn't counted as stable. At a charge of +2 the defect can capture an electron from the conduction-band bottom, which frees 0.60 eV. The atoms then move, by 12.2 amu^½ Å in mass-weighted distance, and give 0.52 eV to phonons, so the emission peaks at 0.08 eV. Of that relaxation, 0.06 eV is the correction for the cell's size, mostly for the ions' polarisation beyond it. The motion and its forces are only those within the cell. By the forces that set off that motion, the phonons' mean energy is 11 meV, and so the Huang–Rhys factor is 45. That makes the band 0.18 eV wide at half its height in the cold, and 0.39 eV at 300 K. The two states' parabolas cross 0.00 eV up, which is the classical barrier to capture without light. Any error in HSE06's gap passes into these energies. This capture is at the level (+2/+1), 0.24 eV above the valence-band top and 0.60 eV below the conduction-band bottom. That isn't among the levels above, since the state at a charge of +1 misses being stable by 0.18 eV where it comes nearest. In that state, with one unpaired electron and 74% of the atoms' spin on two Se, it has 5 Se at 2.63 to 2.81 Å, where Bi had 6 Se at 2.84 to 3.07 Å (of which 1 Se is now 3.38 Å away), and lies 0.6 Å off the site, and 2 Se atoms have moved 1.0 Å off their sites, and two Se have formed a bond of 2.26 Å.", "That near the valence-band top, and at so high a charge, (+2/−2) may not lie in the gap at all, given the error of the correction for the cell's size.", "A charge of −1 came out stable in r²SCAN, and here its energy is only an estimate, so the level that skips it may be false.", "This Li has no valence electron left to give once the defect's charge is −2, so at +2 the further holes are on the host's atoms."], "on DD-RSH-CAM": ["Our DFT code then relaxed the perfect cell and five of the defect's structures in DD-RSH-CAM, on the same lattice but without dispersion forces. The perfect cell's atoms moved by up to 0.01 Å, which gained 0.01 eV, and the defect's structures were given the same moves beforehand. The valence-band top and the gap of 0.75 eV are DD-RSH-CAM's by our DFT code for the crystal's own cell, whose atoms were relaxed likewise, but on a k-mesh and with its symmetry kept. That widened the gap by 0.02 eV. DD-RSH-CAM's share of exact exchange falls from 100% at short range to 6% at long range, which is the inverse of the crystal's electronic permittivity, and is half way between at 0.4 Å.", "At each structure's end our DFT code searched for a lower electronic state, with the net spin free. The atoms were held in that search, so it can miss a state that is lower only once they have moved. For the states that count it found none more than 0.03 eV lower.", "With r²SCAN+rVV10, VASP also relaxed the states that are stable or nearly so in a larger supercell, of 95 atoms whose images lie 14.3 Å apart, and corrected them likewise. That changed their energies by +0.57 eV at +2, +0.16 eV at +1, +0.12 eV at 0 and +0.14 eV at −2. In that cell they and the perfect crystal were last relaxed with four k-points in place of one, which by itself changed their energies by up to 0.20 eV. But at +1 the run with four can't be used, as it didn't finish, moved the far atoms too or brought one of the defect's levels into a band. So the energy there is less sure, and takes that change from the nearest charge that has its own. DD-RSH-CAM wasn't run in that cell, and its energies at those charges are given the same changes. Any other charge takes the change of the nearest one that was repeated.", "As the Fermi level rises through the gap, the defect's charge goes from 0 to −1, then −2. (0/−1) is shallow: no deeper state of its hole was found, and a hydrogen-like model with a calculated band mass of 0.32 free-electron masses binds it by under 0.01 eV. (−1/−2) is shallow: no deeper state of its hole was found, and a hydrogen-like model with a calculated band mass of 0.32 free-electron masses binds it by under 0.01 eV. No positive state was found to be stable in the gap (though the crossing (+2/−2) lies only 0.03 eV inside the valence band).", "Counting from the valence-band top, the study from r²SCAN+rVV10's energies, in HSE06's gap of 0.8 eV, has (0/−1) shallow, under 0.01 eV from the valence-band top by a hydrogen-like model; (−1/−2) shallow, under 0.01 eV from the valence-band top by a hydrogen-like model.", "At a charge of −2, it has 6 Se at 2.71 to 3.10 Å, where Bi had 6 Se at 2.85 to 3.08 Å.", "At a charge of 0 it can rearrange, but the best such structure that was found misses being stable by 0.10 eV where it comes nearest: it has 6 Se at 2.66 to 3.26 Å, where Bi had 6 Se at 2.85 to 3.08 Å, and lies 0.5 Å off the site, and 2 Se atoms have moved 0.9 Å towards the defect's site, and two Se have formed a bond of 2.37 Å.", "In DD-RSH-CAM some of the charge is in a band at a charge of −1, so that state is left out.", "The defect's own relaxation in DD-RSH-CAM gained 0.04 eV at +2, 0.03 eV at +1, 0.02 eV at 0 and 0.00 eV at −2.", "These further numbers aren't settled. A state at a charge of −1 isn't counted, since some of the charge is in a band. If it is counted, then by DD-RSH-CAM's own states, at +2, +1, 0, −1 and −2, (−1/−2) lies 0.14 eV inside the valence band. The energy of so spread a hole depends on the cell. At its one k-point, the perfect crystal's highest filled level lies 0.35 eV below the valence-band top, and the hole gains up to 0.11 eV by exchange with itself.", "A shallow level's depth isn't the hybrid's own, since the model takes the mass and permittivity that the study in r²SCAN used."]}, "run_times": ["HSE06 single point, with a search for lower states, in our DFT code, 2 runs (50 atoms): 237 to 296 s each on 8 vCPUs (AMD EPYC, Intel Xeon).", "HSE06 relaxation, with a search for lower states, in our DFT code, 6 runs (50 atoms): 281 to 1,135 s each on 8 vCPUs (AMD EPYC, Intel Xeon).", "HSE06 band edges of the host in our DFT code (5 atoms): 5 s on 16 vCPUs (AMD EPYC).", "HSE06 relaxation of the host's own cell in our DFT code (5 atoms): 45 s on 8 vCPUs (Intel Xeon).", "HSE06 band edges of the host in our DFT code (5 atoms): 14 s on 8 vCPUs (AMD EPYC).", "DD-RSH-CAM single point, with a search for lower states, in our DFT code (50 atoms): 1,122 s on 8 vCPUs (Intel Xeon).", "DD-RSH-CAM relaxation, with a search for lower states, in our DFT code, 6 runs (50 atoms): 304 to 2,973 s each on 8 vCPUs (AMD EPYC, Intel Xeon).", "DD-RSH-CAM band edges of the host in our DFT code, 2 runs (5 atoms): 8 to 17 s each on 16 vCPUs (AMD EPYC, Intel Xeon).", "DD-RSH-CAM relaxation of the host's own cell in our DFT code (5 atoms): 32 s on 8 vCPUs (AMD EPYC).", "HSE06 single point of a reference in our DFT code, 2 runs (1 to 2 atoms): 7 to 16 s each on 8 vCPUs (AMD EPYC).", "r²SCAN+rVV10 single point, with a search for lower states, in our DFT code, 2 runs (50 atoms): 48 to 200 s each on 8 vCPUs (AMD EPYC, Intel Xeon).", "r²SCAN+rVV10 single point of a reference in our DFT code, 2 runs (1 to 2 atoms): 7 to 14 s each on 8 vCPUs (Intel Xeon)."]}